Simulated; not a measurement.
{"formula": "Ag3TiSe4", "space_group": "P-43m", "property": "surface energy and work function", "of": {"face": "(1 1 1)", "terminations": ["Ti, with 3 Se at 0.81 Å beneath it as cut", "3 Ag, with Se at 0.66 Å beneath it as cut"]}, "method": {"name": "r²SCAN+rVV10 on a slab", "program": "dft", "known_error": "In our r²SCAN tests, work functions were 0.2 eV too low on average and up to 0.7 (37 faces of 16 crystals), and five elements' mean surface energies within 21% of measurement; compounds' are untested."}, "notes": ["The surface stress is rough: in our test on one face of a metal, it went from 0.8 to 1.9 N/m with the mesh and the thickness.", "The cut breaks 4.6 Ag–Se (2.60 Å), 4.6 Ag–Ti (3.07 Å) and 1.5 Ti–Se (2.44 Å) bonds per nm², for the two new faces together.", "The slab's two sides differ, so its energy and stress are their means, and any pair of numbers is in the order of the terminations.", "The slab is bare and stoichiometric. A learned potential (PET-OMat) chose its cut and starting positions, from which r²SCAN+rVV10 relaxed it, with its middle held. A reconstruction may have been missed, and no other thickness was tried."], "caution": "Some of these results are doubtful; see the notes after them.", "structure": {"cell": {"a": 6.148}, "sites": [["Ag", "3c", 0, 0.5, 0.5], ["Ti", "1b", 0.5, 0.5, 0.5], ["Se", "4e", 0.2712, 0.2712, 0.2712]], "relaxed_in": "r²SCAN+rVV10", "starting_structure": "a calculated one, made by putting other elements into a structure from the Materials Project or the Crystallography Open Database and relaxing it with the learned potential PET-OMat", "slab": {"atoms": 24, "thickness_A": 10.6, "surface_cell": {"a": 8.69, "b": 8.69, "gamma": 60.0}}}, "values": {"mean_surface_energy_J_per_m2": 0.48, "work_function_eV": [5.0, 6.07], "mean_tensile_surface_stress_averaged_over_directions_N_per_m": 0.4, "outer_atoms_move_out_from_slab_middle_A": [{"Ti": -0.08}, {"Ag": -0.62}]}, "ground_state": {"method": "r²SCAN+rVV10", "program": "dft", "energy_above_hull_meV_per_atom": 106, "magnetic_order": "none"}, "notes_on_the_results": {"notes": ["Relaxing moves Se atoms by up to 1.2 Å, so the values are of a face that has rearranged, and may no longer end as it was cut."]}, "run_times": {"this_property": ["The learned potential PET-OMat, first guess at the structure, which DFT may not use (8 atoms): 9 s on 4 vCPUs (AMD EPYC).", "The learned potential PET-OMat, screening and relaxations of candidate slabs, 3 runs (at most 112 atoms): from 40 s (1 face) to 3.4 min (9 faces) on 16 vCPUs, summing to 5.6 min.", "r²SCAN+rVV10 relaxation in a fixed cell, 5 runs (cell with vacuum): from 41 s (24 atoms, 25 k-points, 5 steps) to 3.6 min (24 atoms, 30 k-points, 16 steps) on 16 vCPUs (AMD EPYC), summing to 8.3 min.", "r²SCAN+rVV10 single point, 6 runs: from 28 s (24 atoms, 49 k-points, cell with vacuum) to 92 s (48 atoms, 49 k-points, cell with vacuum) on 16 vCPUs (AMD EPYC), summing to 5.8 min.", "r²SCAN+rVV10 single point, 3 runs (8 atoms): from 51 s (891 k-points) to 2.3 min (945 k-points) on 4 vCPUs (AMD EPYC), summing to 5.2 min.", "Together these used 5.6 vCPU-hours.", "These runs were for 5 cuts of its faces together."]}}